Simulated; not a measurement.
{"formula": "BaSnGe3O9", "space_group": "P-6c2", "property": "Seebeck coefficient against doping and temperature", "of": {"carriers": "holes"}, "method": {"name": "Boltzmann equation at a constant relaxation time, on r²SCAN's bands with spin–orbit coupling", "program": "The DFT code and BoltzTraP2 26.3.1", "known_error": "In our only tests with gaps over 1 eV in r²SCAN, on three oxides and TiCoSb, whose gaps reach 2.2 eV, it fell short of all 14 measured coefficients, typically by a third. Our checks add no k-points between the lines that a note describes, so a value can occasionally be off by several times what they show, above all where many bands cross near an edge, as in a supercell."}, "notes": ["Each mass is that of one parabolic band with as many holes and the same conductivity or Seebeck coefficient.", "The values without an axis are for grains of all orientations side by side.", "While one sign of carrier conducts, the coefficient depends on how the relaxation time changes with energy, and not on its length. The second set of values has scattering in proportion to the density of states, which in doped crystals missed measurements by more, nearly always falling short, and sometimes had the wrong sign.", "Doping only moves the Fermi level in the static crystal's bands, which is crude at 10²¹ per cm³. Phonon drag and polarons are left out, and whether the crystal can be so doped or so heated isn't calculated.", "The remaining notes are on the crystal's structure and ground state.", "The gap in r²SCAN is typically 20 to 30% too narrow, by our tests."], "caution": "Some of these results are doubtful; see the notes after them.", "values": {"net_doping_per_cm3": [1e+18, 1e+19, 1e+20, 1e+21], "seebeck_coefficient_microvolt_per_K": {"300 K": [724, 526, 328, 130], "600 K": [776, 578, 380, 181], "900 K": [808, 610, 412, 213]}, "seebeck_coefficient_with_scattering_by_density_of_states_microvolt_per_K": {"300 K": [716, 517, 318, 117], "600 K": [757, 558, 360, 157], "900 K": [785, 587, 388, 187]}, "seebeck_coefficient_by_axis_microvolt_per_K": {"a": {"300 K": [701, 502, 303, 99], "600 K": [751, 552, 354, 155], "900 K": [794, 596, 398, 202]}, "c": {"300 K": [734, 536, 337, 140], "600 K": [784, 586, 387, 188], "900 K": [812, 614, 415, 216]}}, "conductivity_over_relaxation_time_1e18_per_ohm_m_s": {"300 K": [0.0057, 0.057, 0.56, 5.2], "600 K": [0.0043, 0.043, 0.42, 3.9], "900 K": [0.0031, 0.031, 0.31, 2.9]}, "conductivity_over_relaxation_time_by_axis_1e18_per_ohm_m_s": {"a": {"300 K": [0.0025, 0.025, 0.24, 2.0], "600 K": [0.0015, 0.015, 0.15, 1.2], "900 K": [0.001, 0.01, 0.099, 0.87]}, "c": {"300 K": [0.012, 0.12, 1.2, 12], "600 K": [0.0098, 0.098, 0.97, 9.1], "900 K": [0.0074, 0.074, 0.74, 6.9]}}, "fermi_level_below_the_valence_band_top_eV": {"300 K": [-0.17, -0.11, -0.04, 0.03], "600 K": [-0.38, -0.26, -0.14, 0.0], "900 K": [-0.61, -0.43, -0.25, -0.06]}, "conductivity_mass_in_electron_masses": {"300 K": [5.0, 5.0, 5.0, 5.4], "600 K": [6.6, 6.6, 6.7, 7.3], "900 K": [9.0, 9.0, 9.0, 9.8]}, "seebeck_mass_in_electron_masses": {"300 K": [6.0, 6.0, 5.9, 5.0], "600 K": [4.5, 4.5, 4.4, 4.0], "900 K": [3.8, 3.8, 3.8, 3.6]}, "highest_power_factor_over_relaxation_time_1e10_W_per_m_K2_s": {"300 K": 9.7, "600 K": 13, "900 K": 13}, "doping_at_that_power_factor_per_cm3": {"300 K": 6e+20, "600 K": 9e+20, "900 K": 1e+21}, "seebeck_coefficient_at_that_power_factor_microvolt_per_K": {"300 K": 179, "600 K": 191, "900 K": 213}, "gap_of_these_bands_eV": 3.71}, "structure": {"cell": {"a": 6.927, "c": 10.302}, "sites": [["Ba", "2a", 0, 0, 0], ["Sn", "2c", "1/3", "2/3", 0], ["Ge", "6k", 0.4453, 0.0389, 0.25], ["O", "6k", 0.3979, 0.268, 0.25], ["O", "12l", 0.0989, 0.4092, 0.1091]], "relaxed_in": "r²SCAN", "starting_structure": "a measured one from the Crystallography Open Database"}, "ground_state": {"method": "r²SCAN", "program": "dft", "energy_above_hull_meV_per_atom": 7, "magnetic_order": "none"}, "notes_on_the_results": {"notes": ["The bands have a gap of 3.71 eV, against a gap of 3.72 eV without spin–orbit coupling.", "Within 0.3 eV of their top, the valence bands have maxima at K (one valley, in one spin–orbit branch), at M (one valley, in one spin–orbit branch, 0.01 eV lower), at K (2 valleys, in one spin–orbit branch, 0.12 eV lower), at Γ (one valley, in one spin–orbit branch, 0.12 eV lower) and further off at other points. Valleys with a barrier of under 15 meV between them count as one. Where the coupling parts the spins, a valley that is named for a point may lie beside it. Where two bands cross, the interpolation can make the crossing look like a valley.", "The sums count the calculated bands' states within 1.2 eV of the band edges, with BoltzTraP2's limit on the Fermi function's argument (fd._FD_XMAX) set to 60. For the second set, our script finds the mean squared velocity at each energy in bins of 0.005 meV, on up to eight randomly shifted k-meshes.", "BoltzTraP2 interpolated the bands from 180 k-points that symmetry leaves distinct, and misses further points near the edges by about 1 meV. The crystal's lattice planes lie up to 10.3 Å apart, so each k-point near a band edge was put on a line of 16 across the zone, at right angles to those planes. As a check, the sums were repeated with lines of half as many, and with a Fourier series that is smoother from one line to the next, each time with other random shifts. That changes the given tables of Seebeck coefficients and conductivities by 5% or less, with a coefficient's size taken as at least 86 μV/K and at most 500.", "The highest power factor is sought among the dopings of 10¹⁷ to 10²¹ per cm³ that give the coefficient the carriers' own sign, and leave the Fermi level within 0.5 eV of the gap. At 900 K it is still rising at one of those limits."]}, "run_times": {"this_property": ["r²SCAN+SOC single point with band energies, 3 runs (28 atoms, 48 k-points): from 25 s (bands at 3 k-points) to 2.2 min (bands at 76 k-points) on 16 vCPUs (AMD EPYC), summing to 3.3 min.", "r²SCAN+SOC single point with band energies (28 atoms, 48 k-points, bands at 126 k-points): 4.2 min on 16 vCPUs (Intel Xeon).", "BoltzTraP2, band interpolation and Boltzmann transport, 3 runs (28 atoms, 42 bands): from 50 s (180 irreducible k-points) to 53 s (108 irreducible k-points) on 4 vCPUs (AMD EPYC), summing to 2.6 min.", "BoltzTraP2, band interpolation and search for valleys (28 atoms, 42 bands, 60 irreducible k-points): 2 s on 4 vCPUs (AMD EPYC).", "Together these used 2.2 vCPU-hours."]}}